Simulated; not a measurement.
{"formula": "K2P2O5F2", "space_group": "C2/c", "property": "electric field gradients and quadrupole couplings", "method": {"name": "r²SCAN", "program": "dft", "known_error": "In our tests on 74 crystals, 83 quadrupole couplings of various elements lay typically 10% from the measured ones, and within 25% four times in five, though small ones can be far off."}, "notes": ["The gradients are for atoms at rest. Vzz is the tensor's principal value of largest size. A coupling is the size of eQVzz/h, for the isotope's tabulated quadrupole moment Q (Stone, IAEA, INDC(NDS)-0833, 2021). A site's number counts its element's sites in the structure's order.", "The remaining notes are on the crystal's structure and ground state.", "The gap in r²SCAN is typically 20 to 30% too narrow, by our tests."], "values": {"sites": {"K": {"Vzz_1e21_V_per_m2": -1.55, "asymmetry": 0.56, "Vzz_axis": "at 35° to its shortest bond (to O)", "isotope": "39K", "quadrupole_coupling_size_MHz": 2.26, "highest_NQR_line_MHz": 1.19}, "P": {"Vzz_1e21_V_per_m2": -8.89, "asymmetry": 0.52}, "O1": {"Vzz_1e21_V_per_m2": 13.1, "asymmetry": 0.63, "isotope": "17O", "quadrupole_coupling_size_MHz": 8.12, "highest_NQR_line_MHz": 2.28}, "O2": {"Vzz_1e21_V_per_m2": 7.69, "asymmetry": 0.26, "isotope": "17O", "quadrupole_coupling_size_MHz": 4.76, "highest_NQR_line_MHz": 1.41}, "O3": {"Vzz_1e21_V_per_m2": 7.69, "asymmetry": 0.27, "isotope": "17O", "quadrupole_coupling_size_MHz": 4.76, "highest_NQR_line_MHz": 1.41}, "F": {"Vzz_1e21_V_per_m2": 16.9, "asymmetry": 0.09}}}, "structure": {"cell": {"a": 12.594, "b": 7.552, "c": 7.229, "beta": 91.77}, "sites": [["K", "8f", 0.1406, 0.1357, 0.3666], ["P", "8f", 0.098, 0.3026, 0.8596], ["O", "4e", 0, 0.604, 0.25], ["O", "8f", 0.0609, 0.2005, 0.0205], ["O", "8f", 0.1707, 0.2164, 0.7291], ["F", "8f", 0.1527, 0.4782, 0.9315]], "relaxed_in": "r²SCAN", "starting_structure": "a measured one from the Crystallography Open Database"}, "ground_state": {"method": "r²SCAN", "program": "dft", "energy_above_hull_meV_per_atom": 0, "magnetic_order": "none"}, "run_times": {"this_property": ["r²SCAN single point with electric field gradients (22 atoms, 5×5×5 k-mesh): 8 s on 16 vCPUs (AMD EPYC)."]}}